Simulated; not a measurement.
{"formula": "Na3Ag5F8", "space_group": "R-3m", "property": "band gap", "method": {"name": "HSE06, without phonons or spin–orbit coupling, but for the values that name the coupling", "program": "dft", "known_error": "In our tests on 80 compounds of Cu or Ag, HSE06 missed the measured gap by 0.35 eV on average, and was usually too narrow."}, "notes": ["Coordinates of k are in the reciprocal axes of the conventional cell."], "values": {"band_gap_eV": 1.88, "gap_type": "direct", "valence_top_at": "Γ", "conduction_bottom_at": "Γ", "least_direct_gap_eV": 1.88, "band_gap_with_spin_orbit_eV": 1.84}, "structure": {"cell": {"a": 6.643, "c": 17.372}, "sites": [["Na", "9d", 0.5, 0, 0.5], ["Ag", "3a", 0, 0, 0], ["Ag", "3b", 0, 0, 0.5], ["Ag", "9e", 0.5, 0, 0], ["F", "6c", 0, 0, 0.2419], ["F", "18h", 0.1593, 0.8407, 0.0907]], "relaxed_in": "r²SCAN", "starting_structure": "a calculated one from the Alexandria database"}, "ground_state": {"method": "r²SCAN", "program": "dft", "energy_above_hull_meV_per_atom": 20, "band_gap_eV": 0.52, "magnetic_order": "none"}, "notes_on_the_results": {"notes": ["The valence bands are as high at the zone-boundary point k = (0, 0.5, 1), to within 0.01 eV.", "The gap with spin–orbit coupling is HSE06's, less the 0.04 eV that the coupling takes from the gap in r²SCAN on this structure."]}, "run_times": {"this_property": ["HSE06 single point with band energies (16 atoms, 4×4×4 k-mesh, bands at 1 k-point): 34 s on 16 vCPUs (Intel Xeon).", "r²SCAN+SOC single point with band energies (16 atoms, 4×4×4 k-mesh, with a search for the band edges over many further k-points): 14 s on 16 vCPUs (Intel Xeon).", "Together these used 13 vCPU-minutes.", "Of these, the runs added for a study of the band edges with spin–orbit coupling (methods run: r²SCAN+SOC) used 3.7 vCPU-minutes.", "A calculation may also rest on runs that weren't added for it."]}}